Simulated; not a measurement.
{"formula": "MgAu2", "space_group": "C2/m", "property": "plasma frequency and Fermi velocity", "method": {"name": "r²SCAN", "program": "The DFT code and BoltzTraP2 26.3.1", "known_error": "In our tests on 28 metals, its plasma frequencies missed the measured ones by 13% in the median and were mostly too high, most of all in the magnets Fe and FeSn, at 1.7 and 2.6 times the measured."}, "notes": ["BoltzTraP2 interpolated the bands from 1513 irreducible k-points. The sums over the Fermi surface are at 300 K, without spin–orbit coupling. The plasma frequency is Drude's, unscreened. All electrons are taken to have one mean free path λ, which isn't calculated. Correlations that make electrons heavier are left out."], "values": {"plasma_frequency_eV": 7.53, "rms_fermi_velocity_1e5_m_per_s": 11.5, "resistivity_times_mean_free_path_1e-16_ohm_m2": 10.3, "lowest_plasma_frequency_eV": 6.95, "highest_plasma_frequency_eV": 8.12, "resistivity_times_mean_free_path_along_best_axis_1e-16_ohm_m2": 9.1, "resistivity_times_mean_free_path_along_worst_axis_1e-16_ohm_m2": 11.5}, "structure": {"cell": {"a": 8.948, "b": 4.22, "c": 5.729, "beta": 104.65}, "sites": [["Mg", "4i", 0.3458, 0, 0.1923], ["Au", "2a", 0, 0, 0], ["Au", "2c", 0, 0, 0.5], ["Au", "4i", 0.3258, 0, 0.6917]], "relaxed_in": "r²SCAN", "starting_structure": "a calculated one from the Alexandria database"}, "ground_state": {"method": "r²SCAN", "program": "dft", "energy_above_hull_meV_per_atom": 18, "magnetic_order": "none"}, "notes_on_the_results": {"notes": ["The plasma frequency is 8.12 eV at 18° from the normal to the bc plane, 7.49 along b and 6.95 at 18° from c, with a root mean square of 7.53. On their own k-mesh, these sums have 0.29 states per eV and atom at the Fermi level.", "The resistivity times λ is 9.10 × 10⁻¹⁶ Ω m² at 15° from the normal to the bc plane, 10.8 along b and 11.5 at 15° from c, with a harmonic mean of 10.3.", "The remaining notes are on the crystal's structure and ground state.", "Another structure of this formula, one from the Materials Project in space group Cmcm, lies 13 meV per atom below the crystal."]}, "run_times": {"this_property": ["r²SCAN single point with band energies, 5 runs (6 atoms, 480 k-points): from 6 s (bands at 320 k-points) to 29 s (bands at 1,513 k-points) on 16 vCPUs, summing to 67 s.", "BoltzTraP2, band interpolation and Boltzmann transport, 3 runs (6 atoms, 4 bands): from 8 s (518 irreducible k-points) to 13 s (1,513 irreducible k-points) on 4 vCPUs (AMD EPYC), summing to 30 s.", "Together these used 20 vCPU-minutes."]}}